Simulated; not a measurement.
{"formula": "Ge7Si9", "space_group": "P1", "property": "band gap under pressure", "method": {"name": "r²SCAN, from cells of slightly less and more volume with the shape and atoms relaxed, at 0 K", "program": "dft", "known_error": "In our tests of r²SCAN on nine mostly stiff crystals without moments, the gap's dE/d ln V was on average 1.0 eV from the measured one and its dE/dP 7 meV per GPa, though a soft crystal's error per GPa can be many times that."}, "structure": {"cell": {"a": 7.83, "b": 9.585, "c": 9.587, "alpha": 109.47, "beta": 90, "gamma": 90.01}, "sites": [["Ge", "1a", 0, 0, 0], ["Ge", "1a", 0, 0.4953, 0.4963], ["Ge", "1a", 0.2442, 0.8694, 0.6216], ["Ge", "1a", 0.2469, 0.622, 0.8729], ["Ge", "1a", 0.2491, 0.123, 0.6189], ["Ge", "1a", 0.4948, 0.2485, 0.9973], ["Ge", "1a", 0.4947, 0.739, 0.4906], ["Ge", "1a", 0.7432, 0.1229, 0.6226], ["Ge", "1a", 0.7436, 0.37, 0.3686], ["Ge", "1a", 0.7436, 0.8731, 0.8743], ["Ge", "1a", 0.7452, 0.1146, 0.3655], ["Ge", "1a", 0.7452, 0.618, 0.8718], ["Ge", "1a", 0.7479, 0.8673, 0.6185], ["Ge", "1a", 0.9973, 0.2507, 0.7508], ["Si", "1a", 0.0002, 0.9923, 0.2475], ["Si", "1a", 0.2445, 0.3745, 0.1251], ["Si", "1a", 0.2456, 0.6203, 0.1237], ["Si", "1a", 0.2468, 0.1185, 0.3669], ["Si", "1a", 0.2484, 0.3664, 0.3689], ["Si", "1a", 0.2484, 0.8731, 0.8729], ["Si", "1a", 0.4918, 0.991, 0.2424], ["Si", "1a", 0.4925, 0.4902, 0.4957], ["Si", "1a", 0.4924, 0.9968, 0.9976], ["Si", "1a", 0.495, 0.2493, 0.7468], ["Si", "1a", 0.4951, 0.4937, 0.7437], ["Si", "1a", 0.495, 0.7433, 0.2414], ["Si", "1a", 0.7465, 0.6215, 0.1236], ["Si", "1a", 0.7477, 0.3743, 0.1206], ["Si", "1a", 0.9972, 0.2521, 0.0023], ["Si", "1a", 0.997, 0.4986, 0.7472], ["Si", "1a", 0.9974, 0.7444, 0.4921], ["Si", "1a", 0.9972, 0.7447, 0.2454]], "relaxed_in": "r²SCAN", "starting_structure": "a calculated one from the Open Quantum Materials Database"}, "values": {"gap_slope_with_pressure_meV_per_GPa": -17.2, "gap_slope_with_log_volume_eV": 1.48, "least_direct_gap_slope_with_log_volume_eV": 1.58, "hydrostatic_bulk_modulus_GPa": 86.1}, "ground_state": {"method": "r²SCAN", "program": "dft", "energy_above_hull_meV_per_atom": 9, "band_gap_eV": 0.73, "magnetic_order": "none"}, "notes_on_the_results": {"notes": ["With 2% less and more volume (steps of 0.02 in ln V), and the shape and atoms relaxed, the pressure changes by +1.80 and −1.64 GPa, which is a bulk modulus of 86.1 GPa. Each 1% of volume changes a by 0.34%, b by 0.33% and c by 0.33%, and the angles too.", "The r²SCAN gap changes by −30 meV when squeezed and by +29 meV when stretched, so dE/d ln V is 1.48 eV and dE/dP is −17.2 meV per GPa.", "The least direct gap changes by −32 meV when squeezed and by +31 meV when stretched, so its dE/d ln V is 1.58 eV and its dE/dP is −18.3 meV per GPa.", "The remaining notes are on the crystal's structure and ground state.", "At its size, the gap in r²SCAN is typically 20 to 40% too narrow, by our tests, and can be under half the real one."]}, "run_times": {"this_property": ["r²SCAN relaxation in a fixed cell, 9 runs (32 atoms, 60 k-points): from 76 s (3 steps) to 1.9 min (4 steps) on 16 vCPUs (AMD EPYC), summing to 14 min.", "r²SCAN single point with band energies, 3 runs (32 atoms, 36 k-points, bands at 65 k-points): 58 to 87 s each on 16 vCPUs, summing to 3.4 min.", "Together these used 4.7 vCPU-hours."]}}